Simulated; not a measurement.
{"formula": "La6NiGa2", "space_group": "P-62m", "property": "surface energy and work function", "of": {"face": "(0 0 0 1)", "terminations": ["La3Ga2, with La3Ni at 1.99 Å beneath it as cut", "La3Ni, with La3Ga2 at 1.99 Å beneath it as cut"]}, "method": {"name": "r²SCAN on a slab", "program": "dft", "known_error": "In our r²SCAN tests, work functions were 0.2 eV too low on average and up to 0.7 (37 faces of 16 crystals), and five elements' mean surface energies within 21% of measurement; compounds' are untested."}, "notes": ["The slab has no spin, so any moment that Ni would take up at the face is left out.", "The surface stress is rough: in our test on one face of a metal, it went from 0.8 to 1.9 N/m with the mesh and the thickness.", "The cut breaks 23.1 La–La (3.61 to 3.99 Å), 9.3 La–Ga (3.28 Å) and 4.6 La–Ni (2.86 Å) bonds per nm², for the two new faces together.", "The slab's two sides differ, so its energy and stress are their means, and any pair of numbers is in the order of the terminations.", "The slab is bare and stoichiometric. A learned potential (PET-OMat) chose its cut and starting positions, from which r²SCAN relaxed it, with its middle held. A reconstruction may have been missed, and no other thickness was tried."], "structure": {"cell": {"a": 8.653, "c": 3.986}, "sites": [["La", "3f", 0.4148, 0, 0], ["La", "3g", 0.7628, 0, 0.5], ["Ni", "1a", 0, 0, 0], ["Ga", "2d", "1/3", "2/3", 0.5]], "relaxed_in": "r²SCAN", "starting_structure": "a calculated one from the Alexandria database", "slab": {"atoms": 27, "thickness_A": 12.0, "surface_cell": {"a": 8.65, "b": 8.65, "gamma": 120.0}}}, "values": {"mean_surface_energy_J_per_m2": 0.82, "work_function_eV": [2.65, 2.51], "mean_tensile_surface_stress_averaged_over_directions_N_per_m": 0.9, "outer_atoms_move_out_from_slab_middle_A": [{"La": 0.01, "Ga": -0.62}, {"La": 0.02, "Ni": -0.52}]}, "ground_state": {"method": "r²SCAN", "program": "dft", "energy_above_hull_meV_per_atom": 42, "magnetic_order": "none"}, "run_times": {"this_property": ["The learned potential PET-OMat, first guess at the structure, which DFT may not use (9 atoms): 12 s on 4 vCPUs (AMD EPYC).", "The learned potential PET-OMat, screening and relaxations of candidate slabs, 3 runs (at most 112 atoms): from 23 s (1 face) to 4.4 min (9 faces) on 16 vCPUs (AMD EPYC), summing to 5.5 min.", "r²SCAN relaxation in a fixed cell, 5 runs (cell with vacuum): from 38 s (18 atoms, 50 k-points, 7 steps) to 3.2 min (36 atoms, 30 k-points, 7 steps) on 16 vCPUs, summing to 9.8 min.", "r²SCAN single point, 6 runs: from 51 s (27 atoms, 49 k-points, cell with vacuum) to 2.6 min (36 atoms, 56 k-points, cell with vacuum) on 16 vCPUs (Intel Xeon), summing to 9.0 min.", "r²SCAN single point, 3 runs (9 atoms): from 75 s (833 k-points) to 3.9 min (882 k-points) on 4 vCPUs (Intel Xeon), summing to 8.9 min.", "Together these used 7.1 vCPU-hours.", "These runs were for 5 cuts of its faces together."]}}